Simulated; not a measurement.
{"property": "adsorption energy", "adsorbate": "Ta(NtBu)(NEt2)3", "adsorbate_name": "(tert-butylimido)tris(diethylamido)tantalum", "adsorbate_formula": "C16H39N4Ta", "surface": "a free monolayer of WSe₂", "series": ["Adsorption of compounds of Ta on a free monolayer of WSe₂, changing the ligands", "Adsorption of Ta(NtBu)(NEt2)3 on layered materials, changing the material"], "definition": "The energy of the slab with one adsorbate, less those of the relaxed clean slab and the free adsorbate, so that a negative one means binding. It has no zero-point, thermal or spin–orbit term.", "method": "Plane-wave PAW DFT, with a dipole correction and Gaussian smearing of 0.01 eV, extrapolated to none. r²SCAN+rVV10 relaxed the slabs at a cutoff of 570 eV with a shifted 2×2 mesh. rev-vdW-DF2, RPBE-D3, HSE06-D3 and ωB97M-V are self-consistent single points on those structures, at 510 eV (570 for ωB97M-V). D3 is the dftd3 library's, with zero damping for RPBE and Becke–Johnson damping for HSE06. The free adsorbate is in a box, at Γ, relaxed from a conformer that the learned potential OrbMol chose. The DFT code's cutoffs are the middle of a smooth edge, and its single points have its search for lower electronic states. The slab's runs have no spin, and that with the adsorbate was tested for a magnetic state.", "slab": "The sheet has the bulk crystal's lattice, and one atom is held so that it can't drift. Its cell has 32 Se and 16 W, and one adsorbate on one side, which is 0.66 per nm².", "search": "The learned potential PET-MAD with D3 and another learned potential proposed poses from 240 starts and 48 further moves. DFT took a few steps in 10 trials, and went on to relax 4. The search was for the whole molecule, and didn't look for its reactions, whose products may lie much lower. Starts were put in contact, so a barrier may lie between the gas and a structure here.", "known_errors": "Against 9 measured energies of hydrocarbons, N₂ and CO on graphite or graphene, r²SCAN+rVV10 passed our check. It missed them by 0.01 eV on average (3% of their mean), and changes between like cases by 0.02 eV (7%). The other methods' errors in the energies were 6% in rev-vdW-DF2 and 6% in RPBE-D3. None of those adsorbates had Ta, so this case counts as unchecked. In 76 adsorptions of molecules on silicon and, less often, its oxide and nitride, mostly weak ones, the mean differences from our values corrected to CCSD(T) were 8% (0.05 eV) for r²SCAN+rVV10, 10% for rev-vdW-DF2, 12% for ωB97M-V, 15% for RPBE-D3 and 17% for HSE06-D3. In 70 random cases, two searches that were at least as thorough as this one differed by over 0.05 eV in five (by up to 1.2 eV, or about 50%), and in a sixth only one of them found a minimum with the molecule whole. So a lower structure is missed in a few per cent or more. In 25 cases, 1.3 to 2 times the area moved the energy by 0.02 eV on average (1%), and 0.19 at most. In 27 cases on nine crystalline faces, a slab half as thick again moved it by 0.01 eV on average (1%) and 0.08 at most, but on rutile TiO₂(110) the thickness moved it by up to 0.3 eV (12%).", "notes": ["Relaxed again without the slab, the molecule ended 0.02 eV below its first form in r²SCAN+rVV10, and the energies count from that lower one, which needn't be the lower in the other functionals."], "adsorption_energy_eV": {"r²SCAN+rVV10": -1.01, "rev-vdW-DF2": -0.92, "RPBE-D3": -1.18, "HSE06-D3": -1.54, "ωB97M-V": -1.24}, "agreement": "The 5 functionals agree on the sign. They span 0.62 eV, or 61% of r²SCAN+rVV10's value.", "log10_of_the_desorption_rate_per_s": {"about": "Only an estimate, which takes the binding energy for the barrier. Its prefactor of 1e16 per second is assumed, and could be off by two or three powers of ten. Each 0.1 eV of error in the energy is about another, and r²SCAN+rVV10 mostly binds too strongly, so the true rate is probably higher, and may lie outside the range. A reaction may come first.", "150 °C": {"r²SCAN+rVV10": 4, "range_over_the_functionals": [-2, 5]}, "300 °C": {"r²SCAN+rVV10": 7, "range_over_the_functionals": [2, 8]}}, "in_r²SCAN+rVV10": {"geometry": {"about": "A bond here is a distance within 0.4 Å of the sum of two covalent radii, or 0.3 Å with H.", "binding": "No atom of it is within bonding distance of the surface, and it has no ordinary hydrogen bond.", "pair_that_comes_nearest_to_a_bond_ang": {"adsorbate H to surface Se": 2.8}, "height_of_its_lowest_C_over_the_outermost_Se_ang": 3.25, "its_most_changed_bonds_free_and_adsorbed_ang": {"Ta–N": [[1.994, 1.983], [2.006, 2.016], [1.778, 1.782], [1.998, 2.002]]}, "largest_move_in_the_slab_but_for_H_ang": {"Se": 0.02}, "shortest_distance_to_its_periodic_images_ang": 3.86}, "parts_of_the_energy_eV": {"straining_the_slab": 0.0, "straining_the_adsorbate": 0.04, "between_its_periodic_images_without_the_slab": -0.04, "joining_the_two_in_those_shapes": -1.01}, "rVV10's_term_within_the_whole_eV": -0.87, "bader_charges_e": {"net_on_the_adsorbate's_atoms": -0.02}, "dipole_of_the_free_adsorbate_debye": 1.68, "shift_of_the_vacuum_level_on_adsorption_eV": -0.23, "structure": {"about": "In Å, from the slab's nearest atom, with z along the outward normal.", "cell_ang": [[13.2, 0.0, 0.0], [-6.6, 11.431, 0.0], [0.0, 0.0, 27.0]], "adsorbate": ["Ta 2.67 -1.28 5.02", "C 5.47 1.17 3.38", "C 5.54 -0.08 4.27", "C 6.41 -1.15 3.60", "C 6.15 0.30 5.63", "N 4.22 -0.60 4.45", "H 4.97 0.92 2.43", "H 6.46 1.56 3.16", "H 4.88 1.95 3.87", "H 7.43 -0.78 3.43", "H 5.99 -1.43 2.63", "H 6.46 -2.04 4.22", "H 6.23 -0.59 6.26", "H 5.51 1.02 6.13", "H 7.14 0.73 5.50", "C 0.51 2.29 4.05", "C 1.29 1.10 3.51", "N 1.23 -0.09 4.34", "C -0.11 -0.62 4.59", "C -0.91 -0.96 3.34", "H 0.85 2.54 5.07", "H -0.56 2.09 4.08", "H 0.67 3.16 3.41", "H 2.35 1.36 3.40", "H 0.93 0.87 2.49", "H -0.69 0.08 5.22", "H -0.01 -1.53 5.20", "H -1.19 -0.06 2.79", "H -1.83 -1.49 3.60", "H -0.32 -1.59 2.67", "C 0.68 -4.65 3.66", "C 1.58 -4.07 4.75", "N 2.59 -3.13 4.26", "C 3.50 -3.68 3.27", "C 4.31 -4.89 3.73", "H -0.10 -5.27 4.10", "H 1.25 -5.27 2.96", "H 0.21 -3.85 3.09", "H 2.06 -4.90 5.30", "H 0.97 -3.56 5.50", "H 2.94 -3.96 2.36", "H 4.18 -2.88 2.97", "H 3.68 -5.76 3.92", "H 5.03 -5.17 2.95", "H 4.87 -4.65 4.64", "C 4.42 -2.95 7.26", "C 3.64 -1.81 7.89", "N 2.57 -1.33 7.03", "C 1.60 -0.50 7.75", "C 2.14 0.86 8.17", "H 5.22 -3.28 7.93", "H 4.89 -2.64 6.32", "H 3.77 -3.80 7.05", "H 4.33 -1.00 8.16", "H 3.20 -2.16 8.84", "H 0.72 -0.35 7.12", "H 1.26 -1.05 8.64", "H 1.37 1.44 8.67", "H 2.99 0.77 8.85", "H 2.47 1.42 7.29"], "nearest_atoms_of_the_slab": ["Se 0.00 0.00 0.00", "Se 1.64 -2.85 0.02", "Se 3.30 -5.72 0.02", "Se 6.60 0.00 0.01", "Se 4.95 -2.86 0.02", "Se 3.30 0.00 0.03", "Se 4.95 2.86 0.02", "Se -1.65 -2.86 0.02", "Se 0.00 -5.72 0.02", "Se 1.65 2.85 0.02", "Se 6.60 -5.72 0.02", "Se -3.30 0.00 0.02", "Se 8.25 -2.86 0.02", "Se 8.25 2.85 0.02"]}}, "orbital_levels_from_the_vacuum_eV": {"about": "A thin slab's edges differ from a thick crystal's, and may be those of either face. An empty level within 1.2 eV of the vacuum is left out.", "r²SCAN+rVV10": {"clean_slab_over_the_whole_zone": {"highest_filled": -5.35, "lowest_empty": -3.65}, "free_adsorbate": {"highest_filled": -4.68}, "clean_slab_on_the_mesh": {"highest_filled": -5.4, "lowest_empty": -3.58}, "with_the_adsorbate_on_the_mesh": {"highest_filled": -4.71, "lowest_empty": -3.35, "shares_of_those_on_the_adsorbate": [0.99, 0.0]}}, "HSE06": {"clean_slab_over_the_whole_zone": {"highest_filled": -5.48, "lowest_empty": -3.44}, "free_adsorbate": {"highest_filled": -5.29}, "clean_slab_on_the_mesh": {"highest_filled": -5.54, "lowest_empty": -3.36}, "with_the_adsorbate_on_the_mesh": {"highest_filled": -5.29, "lowest_empty": -3.17, "shares_of_those_on_the_adsorbate": [0.91, 0.0]}}}, "runs_below": "They are those on the slab with its adsorbate, and any that ran out of memory. The references' had like inputs, and are left out with their warnings. The first steps were stopped after six on purpose, which the DFT code can call a failure.", "run_times": ["relaxations with a learned potential, and not DFT (108 atoms): 66 s on one shared H100.", "search for poses with the learned potential PET-MAD-S 1.6.0 and D3 (108 atoms): 1,389 s on 16 vCPUs (Intel Xeon).", "r²SCAN+rVV10 first steps from several poses in the DFT code, 3 runs (108 atoms): 698 to 2,276 s each on 8 vCPUs (Intel Xeon).", "r²SCAN+rVV10 relaxation, 4 runs (108 atoms): 519 to 1,640 s each on 8 vCPUs (AMD EPYC, Intel Xeon).", "r²SCAN+rVV10 single point, 2 runs (108 atoms): 978 to 1,605 s each on 16 vCPUs (Intel Xeon).", "rev-vdW-DF2 and RPBE single points (108 atoms): 146 s on 8 vCPUs (Intel Xeon).", "HSE06 single point (108 atoms): 1,192 s on 16 vCPUs (Intel Xeon).", "run in the DFT code that needed more memory: 3,198 s on 16 vCPUs (Intel Xeon).", "ωB97M-V single point (108 atoms): 2,421 s on 32 vCPUs (AMD EPYC).", "run in the DFT code that needed more memory: 101 s on 8 vCPUs (AMD EPYC)."]}